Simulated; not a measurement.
{"formula": "Ca3YbSb3", "space_group": "Cc", "property": "relaxed structure and formation energy", "method": {"name": "r²SCAN+rVV10", "program": "dft", "known_error": "On compounds with a large volume per atom in our tests, it missed measured formation enthalpies by 0.06 eV per atom and volumes by 1.7% on average. Its competing phases and elements may have used any of our builds. Put on one zero, their energies agreed within 0.13 meV per atom in nine of ten, but about one magnetic run in fifty ended in another state."}, "notes": ["A learned potential took the relaxation's first steps, and DFT finished it. No distortion of lower symmetry was looked for, except any that an order of spins or orbitals brings, so the crystal may be unstable against one.", "The values with spin–orbit coupling rest on a further run, with no atom moved and the spins started along c. All the others leave it out.", "The hull is built from a list of measured and predicted phases of these elements, in the same method. Most of those were relaxed by a learned potential and then loosely by DFT, which in a few left the potential's cell as it was.", "The states at the Fermi level are averaged over about 0.1 eV.", "A label such as Ca1 counts that element's sites, in the structure's order.", "The formation energy is relative to fcc Ca, fcc Yb and rhombohedral Sb.", "Our list of phases has no other structure of this formula, so none was compared.", "r²SCAN binds trivalent Yb too weakly, by about 0.6 eV for each Yb atom beyond its usual error, and divalent YbCl₂ by 0.4, in our tests against measurement. It also puts Yb's filled 4f levels too high, which narrows the gap of a compound of divalent Yb or closes it.", "r²SCAN+rVV10 can give a metal moments that are too large, or that the real one lacks, and can choose the wrong order."], "caution": "Some of these results are doubtful; see the notes after them.", "structure": {"cell": {"a": 9.373, "b": 13.204, "c": 8.121, "beta": 125.19}, "sites": [["Ca", "4a", 0, 0.0009, 0], ["Ca", "4a", 0.1, 0.249, 0.2084], ["Ca", "4a", 0.3177, 0.1772, 0.8479], ["Yb", "4a", 0.0725, 0.4244, 0.8522], ["Sb", "4a", 0.2441, 0.3793, 0.6021], ["Sb", "4a", 0.3176, 0.0605, 0.481], ["Sb", "4a", 0.4302, 0.3104, 0.2233]], "relaxed_in": "r²SCAN+rVV10", "before_relaxation": {"source": "a guess, made by putting other elements into another crystal's structure, and relaxing or resizing it with learned potentials", "space_group": "Cc", "cell": {"a": 9.411, "b": 13.264, "c": 8.166, "beta": 125.11}, "sites": [["Ca", "4a", 0, 0.0011, 0], ["Ca", "4a", 0.1012, 0.2491, 0.2097], ["Ca", "4a", 0.3187, 0.1761, 0.8488], ["Yb", "4a", 0.0732, 0.4242, 0.853], ["Sb", "4a", 0.2435, 0.3794, 0.6038], ["Sb", "4a", 0.3197, 0.0608, 0.4827], ["Sb", "4a", 0.4312, 0.3103, 0.2228]]}}, "values": {"formation_energy_eV_per_atom": -1.227, "energy_above_hull_meV_per_atom": 3, "cohesive_energy_eV_per_atom": 3.69, "band_gap_eV": 0.0, "states_at_fermi_level_per_eV_per_atom": 0.76, "unenhanced_sommerfeld_coefficient_mJ_per_K2_per_mol_of_atoms": 1.78, "density_g_per_cm3": 5.33, "volume_Å3_per_atom": 29.34, "magnetic_order": "antiferromagnetic", "kind_of_order_is_decided_in_this_method": false, "net_moment_μB_per_formula_unit": 0.0, "formation_energy_with_spin_orbit_eV_per_atom": -1.236, "band_gap_with_spin_orbit_eV": 0.0, "states_at_fermi_level_with_spin_orbit_per_eV_per_atom": 0.9, "dimensions_of_bonding": 3, "is_polar": true, "nearest_neighbours_Å": {"Yb–Sb": 3.11, "Ca–Sb": 3.13}, "neighbours": {"Ca1, Ca2 and Ca3": "6 Sb at 3.13 to 3.38 Å, 2 Ca at 3.56 Å and 1 Yb at 3.60 to 3.61 Å", "Yb": "6 Sb at 3.11 to 3.31 Å and 3 Ca (2 at 3.60 and 1 at 3.61 Å)", "Sb1 and Sb2": "2 Yb at 3.11 to 3.29 Å and 6 Ca at 3.14 to 3.38 Å", "Sb3": "6 Ca (2 at 3.13, 2 at 3.16 and 2 at 3.38 Å) and 2 Yb at 3.30 and 3.31 Å"}, "lowest_mixture_of_other_formulas": [{"formula": "Ca4Sb3", "space_group": "Pbam", "share_of_atoms": 0.667, "formation_energy_eV_per_atom": -1.21, "structure_is_by_analogy": true}, {"formula": "CaYb3Sb3", "space_group": "Cc", "share_of_atoms": 0.333, "formation_energy_eV_per_atom": -1.271, "structure_is_by_analogy": true}], "energy_above_that_mixture_meV_per_atom": 3}, "notes_on_the_results": {"notes": ["The relaxed crystal is itself among the listed phases, one built by analogy with a form of Eu₃DySb₃.", "The magnetic order is undecided, since the lowest states are too close to rank with confidence."]}, "run_times": {"relaxation_and_ground_state": ["The learned potential PET-MAD, first guess at the structure, which DFT may not use (14 atoms): 11 s on 4 vCPUs (Intel Xeon).", "r²SCAN+rVV10 single point (14 atoms, 3×3×3 k-mesh, spin-polarised): 1.8 min on 4 vCPUs (Intel Xeon).", "r²SCAN+rVV10 single point, 16 runs: from 11 s (14 atoms, 96 k-points, spin-polarised, light settings) to 9.8 min (28 atoms, 108 k-points, spin-polarised) on 16 vCPUs, summing to 28 min.", "r²SCAN+rVV10 relaxation (14 atoms, 96 k-points, spin-polarised, 5 steps): 2.0 min on 16 vCPUs (Intel Xeon).", "r²SCAN+rVV10 single point with band energies (28 atoms, 108 k-points, bands at 132 k-points, spin-polarised): 18 min on 16 vCPUs (Intel Xeon).", "r²SCAN+rVV10 single point with density of states (28 atoms, 24 k-points, 192-point k-mesh for the density of states, spin-polarised): 6.4 min on 16 vCPUs (Intel Xeon).", "r²SCAN+rVV10+SOC single point with density of states (28 atoms, 24 k-points, 192-point k-mesh for the density of states): 10 min on 16 vCPUs (AMD EPYC).", "Together these used 17 vCPU-hours."]}}